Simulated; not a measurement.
{"formula": "Zn2SiO4", "space_group": "R-3", "property": "relaxed structure and ground state", "method": {"name": "vdW-DF2", "program": "VASP 6.6.1", "in_general": "The crystal is relaxed with density functional theory in VASP, a plane-wave PAW code, using vdW-DF2, a nonlocal van der Waals functional, with spin. DFT starts from a learned potential's guess (PET-MAD or PET-OMat) where that lies near the starting structure, and from the starting structure too where the guess goes far. A few collinear magnetic orders are tried wherever a moment survives, and the relaxation keeps the starting symmetry unless such an order lowers it. All this is at 0 K, for perfectly ordered crystals, without zero-point energy, spin–orbit coupling or a Hubbard U. VASP gives the energies, forces and stresses, and our own optimiser moves the atoms and the cell, with the stress corrected for the finite cutoff."}, "values": {"volume_Å3_per_atom": 13.38, "density_g_per_cm3": 3.95, "formation_energy_eV_per_atom": -2.229, "band_gap_eV": 2.51, "least_direct_gap_eV": 2.51, "magnetic_order": "none"}, "structure": {"cell": {"a": 14.284, "c": 9.543}, "sites": [["Zn", "18f", 0.0152, 0.2089, 0.084], ["Zn", "18f", 0.0217, 0.2134, 0.418], ["Si", "18f", 0.0143, 0.2103, 0.7506], ["O", "18f", 0.0027, 0.3202, 0.7485], ["O", "18f", 0.0755, 0.2058, 0.8954], ["O", "18f", 0.0798, 0.2068, 0.6082], ["O", "18f", 0.1045, 0.215, 0.2491]], "relaxed_in": "vdW-DF2", "starting_structure": "a measured one from the Crystallography Open Database", "before_relaxation": {"space_group": "R-3", "cell": {"a": 13.948, "c": 9.315}, "sites": [["Zn", "18f", 0.0174, 0.2091, 0.0846], ["Zn", "18f", 0.0231, 0.215, 0.4186], ["Si", "18f", 0.0161, 0.2116, 0.7506], ["O", "18f", 0.0042, 0.322, 0.751], ["O", "18f", 0.0773, 0.2056, 0.8964], ["O", "18f", 0.0836, 0.2092, 0.6074], ["O", "18f", 0.106, 0.2164, 0.2505]]}}, "measured": ["Measured at an unlisted temperature: a = 13.948 Å and c = 9.315 Å (Klaska et al., Acta Crystallographica B, 1978; COD 9007627). The relaxed volume is 7.4% larger. In the measured cell, the relaxed fractional coordinates put every atom within 0.05 Å of its measured place."], "notes_on_the_results": {"notes": ["Relaxed Zn₂SiO₄: space group R-3, 42 atoms in the primitive cell, 13.38 Å³ per atom, 3.95 g/cm³", "Neighbours: Zn1 and Zn2 have 4 O at 1.99 to 2.04 Å [ZnO₄ tetrahedron, angles 104 to 118°]. Si has 4 O (1 at 1.65, 2 at 1.66 and 1 at 1.67 Å) [SiO₄ tetrahedron]. O1, O2, O3 and O4 have 1 Si at 1.65 to 1.67 Å and 2 Zn at 1.99 to 2.04 Å. The shortest Zn–Si distance is 3.18 Å and Zn–Zn 3.19 Å.", "Formation energy: −2.229 eV per atom, from hcp Zn (space group P6_3/mmc), Si (space group Fd-3m) and O₂ molecules.", "Magnetism: no moments survive from a start with parallel spins.", "Band gap (vdW-DF2): 2.51 eV, direct, at Γ."]}, "run_times": {"this_calculation": ["The learned potential PET-MAD, first guess at the structure, which DFT may not use (42 atoms): 16 s on 4 vCPUs (AMD EPYC).", "VASP, vdW-DF2 single point, 2 runs (42 atoms): 3.0 min (2×2×2 k-mesh, spin-polarised, light settings) and 5.5 min (54 k-points) on 32 vCPUs.", "The learned potential PET-OMat, finite-difference Hessian to precondition DFT's relaxation (42 atoms): 23 s on 4 vCPUs (AMD EPYC).", "VASP, vdW-DF2 relaxation (42 atoms, 2×2×2 k-mesh, 7 steps): 9.6 min on 32 vCPUs (Intel Xeon).", "VASP, vdW-DF2 single point with band energies (42 atoms, 3×3×3 k-mesh, bands at 50 k-points): 8.8 min on 32 vCPUs (AMD EPYC).", "Together these used 14 vCPU-hours."]}}